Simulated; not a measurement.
{"material": "amorphous SiO₂/largely crystalline HfO₂ with an oxide layer of 50% Ce and 50% Y", "family": "dipole layers between amorphous silica and largely crystalline hafnia", "design": {"dopant": "Y", "codopant": "Ce", "share": 50}, "added_cations_1e14_per_cm2": {"Ce": 3.63, "Y": 3.63}, "method": "Learned potentials made this structure. NEP89 quenched the two films, and PET-MAD relaxed them, and then, with every mass set to 25 u, melted the middle of the stack at 5000 K, held it at 3200 K for 4.5 ps, cooled it to 1400 K in 9 ps and then to 100 K, and relaxed it. r²SCAN at 500 eV (PAW, Γ point, dipole correction) then relaxed it for up to 12 steps, towards 0.12 eV/Å. Atoms tagged 0 stayed where the potentials put them, and those tagged 2 moved as one body. The undoped stacks' and crystalline oxides' values were calculated beforehand in the DFT code, with the same PAW files. A threshold shift is the vacuum step of a blank, which is the same stack with a layer of HfO₂, less this stack's.", "check_against_measurements": "This method missed its check: for six elements, differences between mean shifts were 0.32 V off, where 0.25 was allowed and predicting no change gives 0.44. That supports a large change's direction, and not its size. The other quantities are unchecked. No measured shift was compared for Ce. Measured with Y alone, in other stacks: −0.14 V for 0.1 nm of its oxide, and −0.22 V for 0.7 nm (Zheng et al., IEEE Transactions on Electron Devices, 2022).", "limits": "There is no silicon channel, gate metal or fixed charge, and the layer was put at the interface by hand. The potentials have no explicit long-range electrostatics. PET-MAD's energies favour large dipoles more than r²SCAN's do, so it probably exaggerates differences between layers. The slab's free faces can set its gap. The melt's height is fixed by an assumed volume for each oxide, which the added thickness mostly repeats.", "note": "This is one small glass. Its step scatters from glass to glass by 0.6 to 1.2 V, depending on the layer, so only the mean of many is a prediction. A state's shares are as the DFT code divides it among the atoms, and another division would give other shares.", "zero_of_the_shifts": "The blank only adds HfO₂ to HfO₂, which should shift nothing, yet its vacuum step lies 0.26 ± 0.05 V from that of the stack with no layer, for an unknown cause. So the zero of these shifts is unsure by about that much, and those from the blank were mostly more negative than the measured ones.", "threshold_shift_of_all_cells_V": {"mean": -0.413, "standard_error": 0.062, "cells": 125, "mean_from_the_stack_with_no_layer": -0.145}, "r2SCAN": {"vacuum_step_hafnia_less_silica_eV": -1.545, "slab_gap_eV": 1.22, "highest_filled_state_shares": {"O": 0.93, "Si": 0.02, "Hf": 0.0, "Ce": 0.04, "Y": 0.01}, "lowest_empty_state_shares": {"O": 0.03, "Si": 0.0, "Hf": 0.0, "Ce": 0.97, "Y": 0.0}, "threshold_shift_V": -0.379, "largest_force_left_eV_per_angstrom": 0.047, "dopants": {"Ce": {"effective_coordination_number": 5.29, "oxygen_bond_angstrom": 2.239, "share_of_its_oxygens_on_Si": 0.44, "share_of_its_oxygens_on_Hf": 0.56}, "Y": {"effective_coordination_number": 5.31, "oxygen_bond_angstrom": 2.278, "share_of_its_oxygens_on_Si": 0.37, "share_of_its_oxygens_on_Hf": 0.58}}, "Si_O_Si_bridges": 41, "oxygens_on_one_Si": 14, "O_O_bonds": 0}, "structure_from_the_learned_potentials": {"cell_angstrom": [10.5, 10.5, 29.0], "elements": "O O O O O Si O Si O O O O Si O Si O Si O Si O O O O Si O Si Si Si O Si O O O Si O Si Si O Si Si O O Si O O Si O Si O O O O O O O Si Si O O O O Si O O O O O O Si O O Si O O O O Hf O Hf Hf Hf Hf O O O O O O O Hf O O O O O O Hf O Hf Hf O O O O O O Hf O O O O Hf O Hf O O O Hf O Hf O O O O Hf O O O O O Hf Hf Hf O O Hf Hf O O Hf O Hf Hf Hf O O Ce Ce O O O O O O O O Y O Ce Y Y Y Ce O O O", "tags": "1110100010101001100111111110100100011111110100100011001110100000010000101121112222212122212111212212111121221121212122222211221222121111121121121111111111111111111111", "positions_angstrom": [[3.394, 2.223, 9.595], [2.566, 7.728, 9.816], [7.882, 7.722, 12.273], [7.817, 4.798, 7.889], [1.318, 6.374, 14.702], [1.522, 1.25, 6.138], [5.402, 3.393, 7.632], [4.64, 0.647, 6.269], [6.106, 8.698, 10.77], [2.52, 8.545, 5.318], [4.26, 4.897, 9.574], [1.077, 5.396, 6.618], [4.16, 0.834, 9.25], [9.558, 6.74, 7.85], [8.636, 4.002, 6.732], [9.45, 1.01, 9.244], [3.076, 7.673, 11.342], [3.071, 0.876, 6.024], [10.462, 2.067, 8.491], [3.79, 9.093, 11.76], [10.284, 0.87, 13.87], [7.585, 6.79, 9.647], [10.255, 3.621, 12.33], [0.709, 7.084, 13.379], [2.106, 1.532, 11.791], [8.666, 0.645, 13.404], [5.262, 9.818, 11.537], [1.106, 8.886, 6.035], [1.846, 7.752, 12.394], [4.436, 5.568, 5.637], [0.708, 10.421, 5.575], [7.939, 4.798, 12.08], [4.964, 9.688, 5.635], [10.241, 6.297, 6.43], [1.336, 2.779, 5.532], [5.006, 0.749, 14.21], [3.907, 4.809, 11.122], [8.605, 9.103, 10.012], [2.12, 2.631, 10.594], [9.383, 10.43, 10.481], [3.878, 6.338, 11.68], [9.538, 5.141, 10.027], [2.011, 4.146, 6.165], [8.547, 0.437, 11.806], [1.316, 8.785, 7.662], [4.153, 4.334, 8.116], [0.777, 2.77, 9.712], [5.995, 3.208, 6.107], [0.04, 7.7, 5.652], [4.352, 5.691, 7.257], [3.943, 8.394, 16.549], [3.437, 0.19, 14.209], [7.597, 3.036, 6.002], [9.241, 5.176, 5.763], [2.994, 10.207, 9.214], [9.516, 4.885, 11.667], [7.6, 8.02, 10.724], [9.753, 3.099, 7.473], [5.043, 3.995, 11.85], [5.626, 4.54, 5.242], [3.855, 8.33, 7.557], [4.02, 8.399, 5.927], [4.667, 7.1, 5.191], [5.421, 1.825, 5.503], [1.115, 1.322, 7.683], [5.117, 0.568, 10.528], [2.792, 3.655, 7.518], [5.012, 0.698, 7.853], [2.661, 8.774, 8.579], [3.067, 4.83, 5.123], [2.458, 4.093, 11.231], [8.626, 5.834, 8.818], [5.772, 9.538, 18.278], [9.633, 2.031, 16.35], [2.285, 2.127, 23.876], [5.368, 0.371, 15.787], [4.027, 9.542, 19.648], [5.815, 5.427, 20.268], [7.535, 8.524, 23.449], [2.283, 5.938, 22.354], [0.534, 8.525, 23.452], [0.535, 3.274, 23.451], [7.535, 7.051, 22.061], [7.236, 7.718, 18.959], [0.534, 9.776, 21.867], [9.161, 5.94, 20.213], [0.535, 1.803, 22.061], [5.786, 7.379, 23.875], [0.535, 4.526, 21.869], [6.938, 4.856, 16.376], [9.282, 9.818, 23.822], [5.392, 5.551, 17.666], [8.262, 5.013, 17.946], [7.212, 7.006, 16.338], [9.283, 2.127, 23.875], [7.838, 0.361, 17.938], [4.035, 8.524, 23.452], [7.533, 1.802, 22.061], [3.336, 10.347, 16.235], [5.784, 5.938, 22.353], [9.253, 0.477, 20.22], [1.561, 9.538, 15.875], [2.906, 5.644, 17.336], [0.302, 6.226, 18.147], [2.284, 7.378, 23.877], [4.415, 7.54, 19.261], [5.783, 0.689, 22.351], [9.284, 7.377, 23.876], [9.523, 8.666, 19.207], [0.606, 0.585, 18.16], [4.032, 4.524, 21.87], [0.594, 9.798, 19.721], [7.534, 9.775, 21.865], [4.028, 5.391, 19.309], [4.032, 9.774, 21.868], [9.357, 3.455, 20.068], [2.282, 9.819, 23.825], [2.284, 0.689, 22.352], [0.535, 7.052, 22.062], [9.284, 0.689, 22.35], [5.784, 2.128, 23.876], [5.784, 4.57, 23.827], [0.368, 10.057, 11.031], [9.672, 8.095, 16.456], [7.534, 3.274, 23.452], [4.034, 1.802, 22.062], [3.774, 3.418, 18.686], [4.034, 7.051, 22.065], [7.532, 4.525, 21.868], [2.281, 4.569, 23.828], [7.547, 4.46, 19.809], [9.284, 5.938, 22.352], [5.595, 7.644, 17.553], [8.281, 4.634, 14.927], [3.929, 0.54, 18.179], [6.0, 1.265, 17.929], [2.373, 1.968, 18.531], [9.284, 4.567, 23.825], [2.336, 0.614, 20.216], [7.584, 9.639, 19.626], [5.785, 9.82, 23.824], [0.393, 4.911, 19.719], [8.931, 7.061, 18.017], [4.034, 3.274, 23.453], [8.011, 2.08, 13.758], [5.73, 10.381, 13.002], [6.514, 3.83, 13.294], [1.75, 7.275, 16.749], [7.024, 2.66, 19.075], [5.828, 0.343, 20.206], [2.155, 8.816, 18.97], [8.246, 9.98, 14.468], [0.914, 3.325, 18.598], [2.715, 1.948, 16.521], [5.031, 2.327, 14.06], [10.418, 8.451, 13.783], [10.031, 10.285, 16.016], [5.47, 4.93, 14.958], [1.52, 10.277, 12.759], [4.01, 3.857, 16.296], [8.366, 7.79, 14.322], [9.833, 3.183, 14.401], [9.339, 2.093, 18.453], [2.226, 5.676, 20.218], [10.206, 6.163, 12.51], [5.99, 2.958, 16.746]]}, "structure_after_r2SCAN": {"cell_angstrom": [10.5, 10.5, 29.0], "elements": "O O O O O Si O Si O O O O Si O Si O Si O Si O O O O Si O Si Si Si O Si O O O Si O Si Si O Si Si O O Si O O Si O Si O O O O O O O Si Si O O O O Si O O O O O O Si O O Si O O O O Hf O Hf Hf Hf Hf O O O O O O O Hf O O O O O O Hf O Hf Hf O O O O O O Hf O O O O Hf O Hf O O O Hf O Hf O O O O Hf O O O O O Hf Hf Hf O O Hf Hf O O Hf O Hf Hf Hf O O Ce Ce O O O O O O O O Y O Ce Y Y Y Ce O O O", "tags": "1110100010101001100111111110100100011111110100100011001110100000010000101121112222212122212111212212111121221121212122222211221222121111121121121111111111111111111111", "positions_angstrom": [[3.36, 2.236, 9.579], [2.619, 7.69, 9.785], [7.842, 7.735, 12.154], [7.817, 4.798, 7.889], [1.306, 6.306, 14.536], [1.522, 1.25, 6.138], [5.402, 3.393, 7.632], [4.64, 0.647, 6.269], [6.127, 8.759, 10.61], [2.52, 8.545, 5.318], [4.197, 4.94, 9.554], [1.077, 5.396, 6.618], [4.131, 0.852, 9.222], [9.558, 6.74, 7.85], [8.636, 4.002, 6.732], [9.431, 0.998, 9.184], [3.151, 7.624, 11.299], [3.071, 0.876, 6.024], [10.462, 2.067, 8.491], [3.856, 9.042, 11.716], [10.273, 0.779, 13.696], [7.542, 6.756, 9.602], [10.206, 3.613, 12.237], [0.713, 7.061, 13.242], [2.069, 1.522, 11.777], [8.651, 0.546, 13.269], [5.289, 9.828, 11.442], [1.106, 8.886, 6.035], [1.874, 7.71, 12.289], [4.436, 5.568, 5.637], [0.708, 10.421, 5.575], [7.891, 4.825, 11.904], [4.964, 9.688, 5.635], [10.241, 6.297, 6.43], [1.336, 2.779, 5.532], [4.986, 0.741, 14.066], [3.901, 4.77, 11.1], [8.648, 9.036, 9.873], [2.098, 2.63, 10.591], [9.397, 10.369, 10.364], [3.937, 6.29, 11.696], [9.581, 5.145, 9.966], [2.011, 4.146, 6.165], [8.53, 0.352, 11.673], [1.316, 8.785, 7.662], [4.153, 4.334, 8.116], [0.752, 2.772, 9.719], [5.995, 3.208, 6.107], [0.04, 7.7, 5.652], [4.352, 5.691, 7.257], [3.964, 8.286, 16.301], [3.453, 0.096, 14.013], [7.597, 3.036, 6.002], [9.241, 5.176, 5.763], [2.981, 10.208, 9.223], [9.485, 4.884, 11.586], [7.589, 8.026, 10.607], [9.753, 3.099, 7.473], [5.032, 3.853, 11.698], [5.626, 4.54, 5.242], [3.855, 8.33, 7.557], [4.02, 8.399, 5.927], [4.667, 7.1, 5.191], [5.421, 1.825, 5.503], [1.115, 1.322, 7.683], [5.092, 0.611, 10.498], [2.792, 3.655, 7.518], [5.012, 0.698, 7.853], [2.661, 8.774, 8.579], [3.067, 4.83, 5.123], [2.44, 4.086, 11.25], [8.626, 5.834, 8.818], [5.756, 9.435, 18.054], [9.618, 1.92, 16.137], [2.293, 2.077, 23.584], [5.364, 0.332, 15.619], [4.026, 9.435, 19.385], [5.822, 5.37, 19.985], [7.542, 8.474, 23.157], [2.291, 5.888, 22.062], [0.542, 8.475, 23.16], [0.542, 3.224, 23.159], [7.542, 7.001, 21.769], [7.245, 7.634, 18.707], [0.541, 9.726, 21.575], [9.179, 5.897, 19.918], [0.543, 1.753, 21.769], [5.793, 7.329, 23.583], [0.543, 4.476, 21.577], [6.935, 4.774, 16.142], [9.29, 9.768, 23.53], [5.414, 5.456, 17.418], [8.292, 4.924, 17.679], [7.218, 6.921, 16.097], [9.291, 2.077, 23.583], [7.812, 0.289, 17.696], [4.043, 8.474, 23.16], [7.541, 1.752, 21.769], [3.333, 10.226, 16.021], [5.791, 5.888, 22.061], [9.265, 0.401, 19.942], [1.576, 9.429, 15.629], [2.935, 5.487, 17.022], [0.328, 6.137, 17.872], [2.292, 7.328, 23.585], [4.374, 7.429, 18.971], [5.791, 0.639, 22.059], [9.292, 7.327, 23.585], [9.535, 8.606, 18.919], [0.61, 0.496, 17.886], [4.04, 4.474, 21.578], [0.601, 9.729, 19.452], [7.541, 9.725, 21.573], [4.043, 5.249, 19.03], [4.04, 9.724, 21.576], [9.353, 3.405, 19.828], [2.289, 9.769, 23.533], [2.291, 0.639, 22.06], [0.542, 7.002, 21.77], [9.292, 0.639, 22.058], [5.792, 2.078, 23.584], [5.791, 4.52, 23.535], [0.388, 10.014, 10.906], [9.672, 7.998, 16.221], [7.542, 3.224, 23.16], [4.042, 1.752, 21.77], [3.818, 3.279, 18.393], [4.042, 7.001, 21.773], [7.54, 4.475, 21.576], [2.289, 4.519, 23.536], [7.549, 4.398, 19.537], [9.292, 5.888, 22.06], [5.613, 7.542, 17.323], [8.299, 4.56, 14.701], [3.908, 0.433, 17.927], [5.982, 1.196, 17.72], [2.368, 1.885, 18.244], [9.291, 4.517, 23.533], [2.326, 0.536, 19.933], [7.586, 9.557, 19.366], [5.792, 9.77, 23.532], [0.407, 4.827, 19.448], [8.953, 6.972, 17.782], [4.042, 3.224, 23.161], [7.996, 1.982, 13.62], [5.788, 10.423, 12.883], [6.548, 3.718, 13.091], [1.816, 7.166, 16.565], [7.025, 2.61, 18.828], [5.837, 0.309, 19.914], [2.146, 8.73, 18.678], [8.244, 9.882, 14.326], [0.914, 3.233, 18.35], [2.682, 1.834, 16.245], [4.89, 2.325, 13.974], [10.445, 8.445, 13.619], [10.04, 10.174, 15.831], [5.505, 4.861, 14.689], [1.522, 10.198, 12.654], [4.049, 3.679, 15.933], [8.383, 7.679, 14.169], [9.841, 3.1, 14.282], [9.323, 2.007, 18.238], [2.24, 5.591, 19.92], [10.149, 6.175, 12.417], [6.042, 2.886, 16.502]]}, "run_times": ["melt and quench of 2 cells with the learned potential PET-MAD, 64 runs (166 atoms): 2,122 to 6,489 s each on 4 vCPUs (AMD EPYC, Intel Xeon).", "r²SCAN relaxation, 128 runs (166 atoms): 437 to 18,633 s each on 16 vCPUs (AMD EPYC, Intel Xeon).", "HSE06 single point, 4 runs (166 atoms): 492 to 839 s each on 16 vCPUs (AMD EPYC)."]}